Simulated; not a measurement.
{"formula": "Na3Co2SbO6", "space_group": "C2/m", "property": "magnetic ordering temperature, exchange couplings and magnons", "method": {"name": "r²SCAN+U (U = 2.3 eV on Co) fit to collinear orders' energies, with a classical Monte Carlo", "program": "The DFT code and UppASD 6.0.2", "known_error": "On oxides and fluorides with a U it was mostly too low, and came within a quarter of the measured ordering temperature for 7 of 9 in our first test but only 1 of 11 in a second, where it gave 0.1 to 2 times the measured one, and it was far too high for a ferromagnetic iodide."}, "notes": ["These values belong to the calculated collinear order, which may well not be the real one, and another order would have others.", "The couplings are from the energies of collinear orders, with the relaxed crystal held. 20 runs were made, in cells of up to 24 atoms. The k-meshes have 40 to 84 points.", "The model leaves out anisotropy, which can hold a collinear order against a small gain.", "The Curie–Weiss temperature is much rougher than an ordering temperature, and can have the wrong sign where couplings compete.", "A coupling's neighbours are the number of such pairs that an atom of its first site has, on average.", "With the same couplings, quantum spins S would have mean-field and Curie–Weiss temperatures (S + 1)/S times as large as these classical ones.", "With a U the couplings and magnons may still be too strong. Classical spins order too low, which can hide that in the temperature.", "The values leave out spin–orbit coupling.", "The remaining notes are on the crystal's structure and ground state.", "In our tests on oxides, the gap in r²SCAN with a U missed measured ones by 0.5 eV on average, and was about as often too wide as too narrow.", "r²SCAN+U can choose the wrong magnetic order, or give one to a crystal that really has none."], "caution": "Some of these results are doubtful; see the notes after them.", "structure": {"cell": {"a": 5.376, "b": 9.295, "c": 5.617, "beta": 108.65}, "sites": [["Na", "2a", 0, 0, 0], ["Na", "4g", 0, 0.3261, 0], ["Co", "4h", 0, 0.1662, 0.5], ["Sb", "2d", 0, 0.5, 0.5], ["O", "4i", 0.2546, 0, 0.7052], ["O", "8j", 0.2259, 0.3426, 0.7061]], "relaxed_in": "r²SCAN+U (U = 2.3 eV on Co)", "starting_structure": "a calculated one from the Materials Project"}, "values": {"curie_temperature_K": null, "mean_field_temperature_K": null, "curie_weiss_temperature_K": 26, "model_keeps_the_order": false, "magnon_bandwidth_meV": null, "mean_spins_with_what_they_induce_μB": {"Co": 3.0}, "chief_couplings": [{"pair": "Co–Co", "distance_Å": 3.09, "neighbours": 1, "J_meV": 3.59}, {"pair": "Co–Co", "distance_Å": 3.11, "neighbours": 2, "J_meV": 3.28}, {"pair": "Co–Co", "distance_Å": 5.37, "neighbours": 6, "J_meV": -0.05}, {"pair": "Co–Co", "distance_Å": 5.62, "neighbours": 4, "J_meV": 0.02}, {"pair": "Co–Co", "distance_Å": 6.2, "neighbours": 2, "J_meV": -1.53}, {"pair": "Co–Co", "distance_Å": 6.41, "neighbours": 4, "J_meV": -0.05}, {"pair": "Co–Co", "distance_Å": 7.12, "neighbours": 6, "J_meV": 0.0}]}, "measured": ["The measured magnetic order is antiferromagnetic, in a zigzag pattern, at 4 K, by neutron diffraction, on a single crystal (Yan et al., arXiv:1905.09365, 2019).", "The measured Néel temperature is 6.7 K, though samples vary from 4.4 to 8.3 K, by heat capacity, on a pressed powder (Vavilova et al., arXiv:2209.00846, 2022).", "A real order can be non-collinear, or repeat over a longer distance than any of the few arrangements that are calculated.", "Measured: Curie-Weiss temperature -10 K (approximate, high-temperature Curie-Weiss fit, magnetic susceptibility)."], "ground_state": {"method": "r²SCAN+U", "program": "dft", "energy_above_hull_meV_per_atom": 0, "magnetic_order": "ferromagnetic", "kind_of_order_is_decided_in_this_method": false}, "notes_on_the_results": {"notes": ["They are fitted to E = −Σ J e·e over pairs of unit vectors, so a positive J favours parallel spins. There are 11 couplings, out to 7.1 Å, which take in those of longer bonds. The fit has no separate term for one bond within that reach. The fit misses the energies by 0.00 meV per spin, where those energies span 7.2 meV per spin. One of the orders lies 0.15 meV per spin below the calculated order.", "All of one atom's couplings add up to: Co +6.65 meV.", "Cooled in UppASD, the model ends in a spiral or canted state, 0.88 meV per spin below this order. That gain is 21.0% of the cooled state's energy. In that state the Co–Co pairs at 3.11 Å that are parallel in this order have a mean cosine of +0.50, and the Co–Co pairs at 6.20 Å that are parallel in this order have a mean cosine of −0.50.", "In a classical Monte Carlo (UppASD) the cooled state orders at 9.6 K, against 33 K in mean field. Since that state isn't the collinear order that was calculated, neither of its temperatures is given as a value. In one direction its order has next to no stiffness, since its layers or chains are hardly coupled or since couplings cancel, and a lone layer or chain of such spins never quite orders. So the Monte Carlo's figure is only an estimate: the temperature at which the order spreads across the finite sample that was simulated, or across one of its layers. Whether and where the real crystal orders would depend on its anisotropy and on quantum fluctuations, which are left out.", "The remaining notes are on the crystal's structure and ground state.", "The magnetic order is undecided, since the lowest states are too close to rank with confidence.", "The gap depends on the order: in r²SCAN+U and on the same k-points, another state, with opposed spins and no net moment, has a gap that is 0.05 eV wider."]}, "run_times": {"this_property": ["r²SCAN+U single point, 10 runs (spin-polarised): from 15 s (12 atoms, 84 k-points) to 62 s (24 atoms, 40 k-points) on 4 vCPUs, summing to 5.4 min.", "r²SCAN+U single point, 10 runs (24 atoms, spin-polarised): from 7 s (45 k-points) to 31 s (48 k-points) on 16 vCPUs (AMD EPYC), summing to 2.4 min.", "UppASD, classical Heisenberg Monte Carlo temperature scan with the model's ground state (2 spins and 25 couplings per cell, supercells of some thousands of spins): 93 s on 16 vCPUs (AMD EPYC).", "Together these used 84 vCPU-minutes."]}}